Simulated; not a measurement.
{"material": "amorphous SiO₂/largely crystalline HfO₂ with an oxide layer of 75% W and 25% Sr", "family": "dipole layers between amorphous silica and largely crystalline hafnia", "design": {"dopant": "W", "codopant": "Sr", "share": 25}, "added_cations_1e14_per_cm2": {"Sr": 1.81, "W": 5.44}, "method": "Learned potentials made this structure. NEP89 quenched the two films, and PET-MAD relaxed them, and then, with every mass set to 25 u, melted the middle of the stack at 5000 K, held it at 3200 K for 4.5 ps, cooled it to 1400 K in 9 ps and then to 100 K, and relaxed it. r²SCAN at 500 eV (PAW, Γ point, dipole correction) then relaxed it for up to 12 steps, towards 0.12 eV/Å. Atoms tagged 0 stayed where the potentials put them, and those tagged 2 moved as one body. The undoped stacks' and crystalline oxides' values were calculated beforehand in the DFT code, with the same PAW files. A threshold shift is the vacuum step of a blank, which is the same stack with a layer of HfO₂, less this stack's.", "check_against_measurements": "This method missed its check: for six elements, differences between mean shifts were 0.32 V off, where 0.25 was allowed and predicting no change gives 0.44. That supports a large change's direction, and not its size. The other quantities are unchecked. Measured with Sr alone, in other stacks: the most negative of five caps of unknown dose (Kirsch et al., Applied Physics Letters, 2008), whose shifts were 0.25 to 0.6 V in size (Sivasubramani et al., VLSI Symposium 2007). No measured shift was compared for W.", "limits": "There is no silicon channel, gate metal or fixed charge, and the layer was put at the interface by hand. The potentials have no explicit long-range electrostatics. PET-MAD's energies favour large dipoles more than r²SCAN's do, so it probably exaggerates differences between layers. The slab's free faces can set its gap. The melt's height is fixed by an assumed volume for each oxide, which the added thickness mostly repeats.", "note": "This is one small glass. Its step scatters from glass to glass by 0.6 to 1.2 V, depending on the layer, so only the mean of many is a prediction. A state's shares are as the DFT code divides it among the atoms, and another division would give other shares.", "zero_of_the_shifts": "The blank only adds HfO₂ to HfO₂, which should shift nothing, yet its vacuum step lies 0.26 ± 0.05 V from that of the stack with no layer, for an unknown cause. So the zero of these shifts is unsure by about that much, and those from the blank were mostly more negative than the measured ones.", "threshold_shift_of_all_cells_V": {"mean": -0.501, "standard_error": 0.077, "cells": 128, "mean_from_the_stack_with_no_layer": -0.236}, "r2SCAN": {"vacuum_step_hafnia_less_silica_eV": -0.092, "slab_gap_eV": 2.554, "highest_filled_state_shares": {"Si": 0.0, "O": 0.94, "Hf": 0.06, "W": 0.0, "Sr": 0.0}, "lowest_empty_state_shares": {"Si": 0.0, "O": 0.39, "Hf": 0.05, "W": 0.56, "Sr": 0.0}, "threshold_shift_V": -1.381, "largest_force_left_eV_per_angstrom": 0.106, "dopants": {"Sr": {"effective_coordination_number": 5.16, "oxygen_bond_angstrom": 2.511, "share_of_its_oxygens_on_Si": 0.11, "share_of_its_oxygens_on_Hf": 0.33}, "W": {"effective_coordination_number": 4.4, "oxygen_bond_angstrom": 1.826, "share_of_its_oxygens_on_Si": 0.08, "share_of_its_oxygens_on_Hf": 0.69}}, "Si_O_Si_bridges": 46, "oxygens_on_one_Si": 4, "O_O_bonds": 0}, "structure_from_the_learned_potentials": {"cell_angstrom": [10.5, 10.5, 30.0], "elements": "Si Si O O O O O Si O O Si O O O Si O O O Si O O Si Si O O O O Si O O O O Si O Si O Si O Si O O O O O Si O Si Si Si O O Si Si O O O O O O Si O O O O O Si O Si Si O Si O O O O Hf O Hf Hf Hf O O O O O O Hf Hf Hf O O O Hf Hf Hf O O O O O Hf O O O O Hf Hf O O Hf O Hf O O O Hf Hf O O O Hf Hf O O Hf O Hf Hf O Hf O Hf O O O O O O O O O O O O O O W O O Sr O W O W W O O O O O O W W O O O Sr O O O O O", "tags": "0001110101000000110010010001101100011110110111111000000001011011000101102221221221121121121221121121222211112222121212121211112221221111111122221111111111111111111111111111", "positions_angstrom": [[7.484, 8.54, 6.049], [7.099, 0.85, 6.038], [1.597, 6.34, 5.707], [4.994, 0.362, 11.837], [5.384, 4.338, 11.934], [7.616, 4.694, 15.816], [4.735, 9.194, 8.716], [0.649, 9.727, 10.067], [6.748, 2.186, 5.172], [1.079, 0.742, 10.442], [2.865, 2.581, 6.174], [6.34, 3.605, 7.282], [8.898, 7.745, 6.096], [1.711, 3.65, 5.738], [1.023, 4.974, 6.349], [5.766, 0.5, 6.938], [4.68, 6.707, 11.56], [8.073, 4.446, 11.76], [5.43, 6.338, 5.813], [4.28, 2.982, 5.534], [6.674, 2.325, 11.006], [6.027, 9.98, 8.188], [9.657, 0.68, 7.868], [10.035, 2.79, 11.201], [5.428, 6.012, 7.428], [2.886, 7.628, 7.664], [1.308, 4.886, 7.951], [4.131, 5.134, 11.279], [1.432, 6.295, 10.259], [9.919, 5.189, 6.157], [6.429, 0.309, 9.525], [0.089, 5.193, 12.258], [6.574, 5.019, 8.065], [10.076, 2.051, 8.662], [5.82, 3.424, 5.741], [1.783, 3.102, 9.954], [5.572, 1.219, 10.576], [2.764, 5.056, 12.134], [1.446, 5.994, 11.869], [6.456, 7.503, 5.383], [4.278, 1.952, 9.932], [9.796, 4.954, 9.768], [7.07, 8.876, 7.597], [1.614, 7.33, 12.723], [6.708, 3.931, 11.072], [6.588, 4.699, 9.64], [9.613, 4.35, 11.276], [3.906, 10.384, 12.958], [1.203, 8.915, 12.708], [3.097, 2.569, 7.774], [2.08, 8.963, 5.578], [1.762, 10.338, 6.408], [2.645, 7.499, 6.059], [8.332, 1.097, 7.058], [2.472, 10.2, 7.852], [7.482, 9.965, 5.238], [10.321, 6.966, 8.108], [2.058, 8.883, 9.798], [4.007, 6.961, 5.37], [0.499, 5.793, 9.045], [4.629, 8.997, 13.608], [2.395, 1.121, 5.654], [9.896, 9.956, 8.996], [3.867, 4.532, 9.778], [0.201, 0.15, 6.738], [9.241, 6.435, 6.986], [7.943, 5.784, 7.678], [0.468, 2.164, 10.037], [3.154, 8.936, 8.586], [0.134, 9.046, 11.447], [3.262, 3.056, 9.308], [5.884, 4.93, 5.085], [5.556, 4.186, 22.898], [5.559, 7.687, 22.892], [8.084, 0.693, 23.092], [0.824, 6.538, 19.683], [8.081, 7.691, 23.089], [4.3, 0.686, 24.476], [4.78, 2.09, 18.825], [9.55, 4.189, 24.488], [2.83, 7.683, 23.083], [5.811, 2.904, 15.18], [4.452, 10.315, 19.087], [0.309, 0.699, 22.894], [1.668, 2.484, 21.288], [7.348, 5.642, 21.236], [4.301, 4.184, 24.481], [8.422, 1.991, 19.13], [3.607, 2.48, 15.49], [5.59, 2.438, 24.855], [9.517, 6.89, 18.252], [0.305, 4.186, 22.904], [9.55, 7.69, 24.476], [4.03, 7.158, 21.19], [9.23, 4.54, 21.072], [3.15, 2.432, 24.91], [0.558, 4.507, 19.673], [2.531, 7.478, 15.504], [0.341, 9.441, 24.838], [5.643, 3.881, 18.15], [1.718, 9.437, 23.371], [0.308, 7.685, 22.894], [2.834, 0.689, 23.085], [3.151, 9.434, 24.896], [8.061, 4.029, 19.421], [1.052, 3.54, 17.772], [5.638, 4.93, 16.341], [7.29, 9.168, 18.424], [8.4, 5.944, 24.909], [9.553, 0.69, 24.479], [5.56, 0.696, 22.896], [1.714, 2.436, 23.384], [3.828, 4.405, 15.768], [5.589, 9.437, 24.843], [9.305, 2.401, 21.012], [6.966, 5.939, 23.381], [6.411, 5.393, 19.51], [8.081, 4.19, 23.101], [10.43, 2.163, 18.606], [3.151, 5.939, 24.907], [2.93, 3.933, 20.608], [6.968, 9.441, 23.38], [2.222, 5.946, 21.272], [8.488, 1.718, 14.3], [0.397, 1.052, 20.657], [2.903, 7.503, 19.495], [4.298, 7.684, 24.471], [1.713, 5.934, 23.383], [8.402, 9.44, 24.907], [9.402, 9.004, 18.389], [0.34, 5.941, 24.855], [6.966, 2.44, 23.386], [9.753, 9.751, 16.712], [10.098, 4.665, 16.814], [1.456, 9.756, 21.175], [2.811, 9.033, 17.616], [6.559, 1.124, 19.363], [6.891, 9.598, 21.2], [2.878, 3.385, 18.696], [1.749, 5.949, 17.756], [8.402, 2.439, 24.915], [5.589, 5.938, 24.848], [0.342, 2.436, 24.858], [2.83, 4.185, 23.098], [6.687, 0.099, 15.442], [4.57, 5.367, 20.381], [5.441, 7.437, 13.125], [5.521, 6.349, 14.489], [9.875, 6.373, 20.941], [1.46, 10.44, 16.061], [8.931, 7.078, 15.559], [7.236, 1.758, 15.5], [3.839, 9.184, 21.058], [2.921, 7.225, 17.153], [8.734, 5.845, 16.766], [0.777, 8.605, 19.104], [1.937, 0.592, 19.136], [5.648, 7.658, 19.827], [2.567, 9.753, 12.341], [1.715, 2.455, 16.173], [7.976, 2.038, 17.123], [6.063, 9.477, 19.673], [2.588, 9.49, 19.659], [4.588, 6.592, 17.195], [0.548, 9.445, 14.042], [4.394, 2.652, 20.669], [8.709, 9.314, 14.508], [9.317, 0.102, 19.665], [7.07, 7.912, 12.836], [4.222, 1.5, 17.0], [3.564, 0.967, 14.08], [7.05, 6.144, 17.726]]}, "structure_after_r2SCAN": {"cell_angstrom": [10.5, 10.5, 30.0], "elements": "Si Si O O O O O Si O O Si O O O Si O O O Si O O Si Si O O O O Si O O O O Si O Si O Si O Si O O O O O Si O Si Si Si O O Si Si O O O O O O Si O O O O O Si O Si Si O Si O O O O Hf O Hf Hf Hf O O O O O O Hf Hf Hf O O O Hf Hf Hf O O O O O Hf O O O O Hf Hf O O Hf O Hf O O O Hf Hf O O O Hf Hf O O Hf O Hf Hf O Hf O Hf O O O O O O O O O O O O O O W O O Sr O W O W W O O O O O O W W O O O Sr O O O O O", "tags": "0001110101000000110010010001101100011110110111111000000001011011000101102221221221121121121221121121222211112222121212121211112221221111111122221111111111111111111111111111", "positions_angstrom": [[7.484, 8.54, 6.049], [7.099, 0.85, 6.038], [1.597, 6.34, 5.707], [5.098, 0.218, 11.681], [5.386, 4.329, 11.918], [7.67, 4.578, 15.37], [4.735, 9.194, 8.716], [0.631, 9.714, 10.06], [6.748, 2.186, 5.172], [1.08, 0.724, 10.417], [2.865, 2.581, 6.174], [6.34, 3.605, 7.282], [8.898, 7.745, 6.096], [1.711, 3.65, 5.738], [1.023, 4.974, 6.349], [5.766, 0.5, 6.938], [4.662, 6.705, 11.457], [8.078, 4.45, 11.748], [5.43, 6.338, 5.813], [4.28, 2.982, 5.534], [6.694, 2.33, 10.982], [6.027, 9.98, 8.188], [9.657, 0.68, 7.868], [10.037, 2.775, 11.192], [5.428, 6.012, 7.428], [2.886, 7.628, 7.664], [1.308, 4.886, 7.951], [4.137, 5.126, 11.255], [1.444, 6.263, 10.25], [9.919, 5.189, 6.157], [6.494, 0.339, 9.461], [0.106, 5.161, 12.257], [6.574, 5.019, 8.065], [10.076, 2.051, 8.662], [5.82, 3.424, 5.741], [1.796, 3.08, 9.952], [5.62, 1.214, 10.524], [2.78, 5.019, 12.115], [1.463, 5.954, 11.861], [6.456, 7.503, 5.383], [4.3, 1.936, 9.916], [9.797, 4.942, 9.766], [7.07, 8.876, 7.597], [1.62, 7.307, 12.672], [6.715, 3.936, 11.067], [6.588, 4.707, 9.634], [9.619, 4.334, 11.279], [3.965, 10.33, 12.788], [1.289, 8.9, 12.659], [3.097, 2.569, 7.774], [2.08, 8.963, 5.578], [1.762, 10.338, 6.408], [2.645, 7.499, 6.059], [8.332, 1.097, 7.058], [2.472, 10.2, 7.852], [7.482, 9.965, 5.238], [10.321, 6.966, 8.108], [2.018, 8.851, 9.755], [4.007, 6.961, 5.37], [0.494, 5.784, 9.048], [4.652, 8.998, 13.554], [2.395, 1.121, 5.654], [9.873, 9.954, 8.995], [3.878, 4.518, 9.753], [0.201, 0.15, 6.738], [9.241, 6.435, 6.986], [7.943, 5.784, 7.678], [0.475, 2.153, 10.037], [3.154, 8.936, 8.586], [0.137, 9.051, 11.456], [3.275, 3.042, 9.31], [5.884, 4.93, 5.085], [5.629, 3.952, 22.54], [5.631, 7.453, 22.533], [8.157, 0.459, 22.734], [0.853, 6.332, 19.378], [8.154, 7.457, 22.731], [4.372, 0.452, 24.117], [4.838, 1.86, 18.436], [9.622, 3.955, 24.129], [2.902, 7.449, 22.724], [5.853, 2.754, 14.91], [4.466, 10.088, 18.626], [0.382, 0.465, 22.536], [1.738, 2.247, 20.921], [7.402, 5.427, 20.889], [4.374, 3.95, 24.123], [8.488, 1.748, 18.778], [3.597, 2.45, 15.168], [5.662, 2.204, 24.497], [9.564, 6.671, 17.881], [0.378, 3.953, 22.546], [9.623, 7.456, 24.118], [4.111, 6.918, 20.845], [9.282, 4.309, 20.725], [3.223, 2.198, 24.552], [0.486, 4.314, 19.32], [2.808, 7.022, 15.107], [0.414, 9.207, 24.48], [5.692, 3.66, 17.805], [1.791, 9.203, 23.013], [0.38, 7.451, 22.535], [2.906, 0.456, 22.727], [3.224, 9.2, 24.538], [8.065, 3.751, 19.122], [1.067, 3.436, 17.475], [5.734, 4.756, 16.038], [7.298, 8.891, 18.132], [8.473, 5.711, 24.551], [9.626, 0.457, 24.121], [5.633, 0.463, 22.538], [1.787, 2.203, 23.026], [3.917, 4.362, 15.403], [5.662, 9.204, 24.485], [9.397, 2.161, 20.645], [7.039, 5.705, 23.022], [6.472, 5.181, 19.172], [8.154, 3.956, 22.743], [10.499, 1.938, 18.204], [3.224, 5.706, 24.549], [3.055, 3.683, 20.3], [7.041, 9.207, 23.021], [2.277, 5.697, 20.91], [8.541, 1.662, 13.917], [0.469, 0.814, 20.315], [2.948, 7.298, 19.188], [4.371, 7.45, 24.112], [1.786, 5.7, 23.025], [8.475, 9.206, 24.549], [9.404, 8.755, 18.11], [0.413, 5.707, 24.497], [7.038, 2.207, 23.028], [9.702, 9.588, 16.475], [10.14, 4.487, 16.4], [1.638, 9.519, 20.823], [2.798, 8.73, 17.21], [6.606, 0.88, 18.941], [6.922, 9.388, 20.844], [2.903, 3.214, 18.386], [1.779, 5.715, 17.44], [8.475, 2.205, 24.556], [5.662, 5.704, 24.489], [0.414, 2.202, 24.5], [2.903, 3.952, 22.74], [6.817, -0.01, 15.132], [4.652, 5.123, 20.096], [5.463, 7.46, 12.996], [5.634, 6.374, 14.336], [9.9, 6.167, 20.616], [1.385, 10.533, 16.136], [9.038, 6.939, 15.165], [7.328, 1.662, 15.163], [4.069, 8.975, 20.616], [3.005, 6.927, 16.797], [8.808, 5.686, 16.353], [0.806, 8.382, 18.791], [1.956, 0.325, 18.733], [5.726, 7.373, 19.499], [2.651, 9.66, 12.164], [1.717, 2.457, 15.819], [8.105, 1.944, 16.759], [6.046, 9.229, 19.352], [2.685, 9.252, 19.278], [4.679, 6.341, 17.054], [0.723, 9.465, 14.009], [4.483, 2.374, 20.297], [8.83, 9.234, 14.221], [9.381, -0.12, 19.348], [7.061, 7.953, 12.591], [4.124, 1.357, 16.641], [3.604, 1.052, 13.713], [7.159, 5.902, 17.378]]}, "run_times": ["melt and quench of 2 cells with the learned potential PET-MAD, 64 runs (172 atoms): 2,326 to 5,954 s each on 4 vCPUs (AMD EPYC, Intel Xeon).", "r²SCAN relaxation, 128 runs (172 atoms): 147 to 1,812 s each on 16 vCPUs (AMD EPYC, Intel Xeon).", "HSE06 single point, 4 runs (172 atoms): 486 to 867 s each on 16 vCPUs (AMD EPYC, Intel Xeon)."]}